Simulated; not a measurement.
{"formula": "V4MoIr5", "space_group": "P4/mmm", "property": "optical response and colour of a metal", "method": {"name": "r²SCAN", "program": "dft", "known_error": "In our tests on 21 metals, its reflectance near 633 nm missed the measured one by 4 percentage points in the median, but by 19 to 28 in copper, TiN and AuAl₂, and in an earlier test by 38 in VN."}, "notes": ["The spectrum is that of independent particles, without local fields or spin–orbit coupling. The free electrons' damping isn't calculated, but taken as 0.1 eV. The transitions between bands are smeared by 0.1 eV, and their lifetimes, which would smooth peaks and dips, are left out.", "A reflectance is a flat surface's at normal incidence, and the colour is that of its mirror reflection in daylight. They and ε are means over polarisations. The film is free-standing and has that mean ε, and the sunlight is AM1.5G. The sphere is far smaller than the wavelength, and a value for a range is a mean over photon energy.", "These are the figures of the magnetic order that is given, and can change much with that order. The plasma energy and colour can be far off if the moments are false.", "The lowest plasmon is taken as the first energy at which ε₁ rises through zero with an ε₂ under 2, or under 5 if that zero is sharp. The strongest peak of energy loss can lie far higher. Over 8 eV ε₁ often grazes zero, so the plasmon can be many eV wide, and another zero could have counted. Its energy hasn't been tested against measurement."], "caution": "The crystal's structure or ground state is in some doubt; see the notes after the results.", "structure": {"cell": {"a": 2.756, "c": 18.363}, "sites": [["V", "2g", 0, 0, 0.2043], ["V", "2g", 0, 0, 0.4015], ["Mo", "1a", 0, 0, 0], ["Ir", "1d", 0.5, 0.5, 0.5], ["Ir", "2h", 0.5, 0.5, 0.1066], ["Ir", "2h", 0.5, 0.5, 0.3036]], "relaxed_in": "r²SCAN", "starting_structure": "a calculated one from the Alexandria database"}, "values": {"unscreened_plasma_energy_of_free_electrons_eV": 6.2, "least_unscreened_plasma_energy_over_polarisations_eV": 5.26, "polarisation_of_plasmon_and_onset": "across c", "lowest_plasmon_eV": 12.74, "interband_onset_eV": null, "reflectance_percent": {"450 nm": 64, "550 nm": 61, "633 nm": 60, "650 nm": 60}, "permittivity_at_633_nm": {"ε1": 9.5, "ε2": 37}, "interband_ε2": {"0.5 eV": 38, "0.75 eV": 33, "1 eV": 33, "1.25 eV": 28, "1.5 eV": 31, "2 eV": 37, "3 eV": 28, "5 eV": 12}, "colour_CIELAB": {"L*": 83, "a*": 0, "b*": -2, "C*": 2}, "sunlight_absorbed_by_an_opaque_piece_percent": 36, "daylight_through_a_10_nm_film_percent": 11, "width_of_hyperbolic_range_eV": 0.0, "absorption_of_a_small_sphere_in_water_um2_per_um3": {"400 to 700 nm": 7.4, "700 to 1350 nm": 4.0}, "mean_interband_ε2_from_800_to_2500_nm": 32}, "ground_state": {"method": "r²SCAN", "program": "dft", "energy_above_hull_meV_per_atom": 46, "magnetic_order": "ferromagnetic", "kind_of_order_is_decided_in_this_method": false}, "notes_on_the_results": {"notes": ["The free electrons' plasma energy is 6.20 eV (6.6 across c and 5.3 along c). The plasmon is given for light polarised across c, where the crystal conducts best. That polarisation's ε₁ first rises through zero at 1.28 eV, but with an ε₂ of 33 that is too damped to count as a plasmon. The lowest zero that is sharp, or has little loss, is the plasmon at 12.74 eV.", "Up to 8 eV, the mean ε₂ of the transitions between bands has a local peak of 37 at 2.1 eV. For light polarised across c, the ε₂ of the transitions between bands is already over 1 at 0.3 eV, the lowest energy that is looked at, so no onset is given. A clear window, in which it stays under 1 just above the plasmon, is looked for only where the plasmon lies under 5 eV.", "At 633 nm, depending on the polarisation, it reflects 61% across c and 59% along c, a contrast of 3 points by the unrounded values.", "The absorption of a small sphere of it in water has no strong, clear peak between 0.5 and 5 eV, but rises to 40 μm² per μm³ by 5 eV. The sphere's plasmon needs ε₁ near −3.5 and a small ε₂.", "From 2.49 eV to 2.62 eV, ε₁ is negative for one polarisation and positive for another, and that is the widest of several such stretches. But to count as hyperbolic it has to be larger in size than ε₂ in both, and no such range is 0.05 eV wide. Within that stretch it comes nearest at 2.57 eV, where ε is −1.9 + 36i across c and 2.1 + 38i along c.", "The remaining notes are on the crystal's structure and ground state.", "The magnetic order is undecided, since the lowest states are too close to rank with confidence. DFT often gives a metal weak moments that the real one lacks, so this one's may not be real."]}, "run_times": {"this_property": ["r²SCAN single point with independent-particle optics (10 atoms, 648 k-points, 174 bands, k·p interpolation between the k-points, spin-polarised): 5.7 min on 4 vCPUs (AMD EPYC)."]}}